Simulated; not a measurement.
{"title": "Selective deposition: a molecule's loss from a full layer of EtOH [ethanol] on bare Cu(111), by H₂O [water]", "notation": "A star marks what is bound to the surface. Where an atom or a bond is called the face's, it may be the layer's.", "scope": "Only a few sorts of loss were searched, and “the by-product” is whatever leaves the layer. The co-reactant has to react within the layer. Any that splits elsewhere on the metal and diffuses in is left out. No other isomer of what leaves was searched.", "series": [{"series": "Selective deposition: a molecule's loss from a layer of EtOH [ethanol] on each surface, by H₂O [water]", "what_changes": "the surface"}, {"series": "Selective deposition: a molecule's loss from a layer of each inhibitor on bare Cu(111), by H₂O [water]", "what_changes": "the inhibitor"}, {"series": "Selective deposition: a molecule's loss from a layer of EtOH [ethanol] on bare Cu(111), by each co-reactant", "what_changes": "the co-reactant"}], "method": {"slab": "The slab was cut from the bulk crystal, with 4 atomic layers. The lowest 2 are held at the bulk's places. Its pattern was then repeated in a wider cell. It carries a layer of C₂H₅O from EtOH, held by O–Cu bonds (EtOH → C₂H₅O* + ½ H₂), with 7 in the cell, or 4.7 per nm². Learned potentials proposed that packing, and it's full by our own criterion. For each sort of loss up to three molecules were tried, from the half that the potential finds better held (or the nearest pairs, for a disulfide), and the easiest is given. A weaker one may go sooner, and the last ones later. For this record DFT relaxed all but the 54 held atoms of the slab's 164 (Cu₁₀₈C₁₄H₃₅O₇), in a periodic cell of 13.08 by 13.08 Å at 120° (1.48 nm²) that is 25 Å high.", "dft": "Plane-wave PAW DFT, with a cutoff of 540 eV (around which the plane waves fade out), a 2×2 mesh of k-points shifted from Γ by 0.5 and 0.5 of a step, Gaussian smearing of 0.2 eV and a dipole correction. Each gas is one molecule in a box, at the same cutoff. Structures were converged on r²SCAN+rVV10's own forces, to 0.03 eV/Å unless a doubt says otherwise, by our optimiser, in which a learned potential only chooses the next point. Each energy is then a single point with a search for lower electronic states, magnetic ones included. The values in optB88-vdW, rev-vdW-DF2 and RPBE are such single points on r²SCAN+rVV10's structures, and not those methods' own minima or saddles. RPBE has no dispersion term, so can put a state that dispersion binds, as it does a large adsorbed molecule, far too high.", "search_for_poses": "The bound state is the lowest unreacted one that the searches for reactions met, so only places near the reacting sites were tried.", "search_for_reactions": "The sorts of reaction were chosen by rule, from the molecule's groups and the face's sites. Each was searched with the potential PET-MAD (PET-MAD-S 1.6, learned from r²SCAN without spin), with D3(BJ) added, from many docked starts at a few sites of each kind, by climbing from half-made bonds and by driving them. DFT followed the likeliest paths of the likeliest sorts, going by their tops and by how firmly their products are held. A product is its own path's, and a lower one may lie at another site. A saddle has a negative curvature in DFT, and was followed down on both sides. No barrier was searched for between the gas, the bound state and a path's own start. A lower path, or another reaction altogether, may exist.", "warnings": "The optimiser's points go through the program's interface for dynamics, which can warn of a trajectory's energy whenever the search jumps to an unrelated structure. A real change of electronic state at a given structure shows against its single point, and is then listed as a doubt.", "states": "All of these are r²SCAN+rVV10's, unless a key names another method. An atom's number is its place in the cell, and a bonded neighbour is any atom within about 1.3 times the sum of the covalent radii, which at a saddle can be a mere contact. Energies count from the surface before the step, with any arriving gas far away. An imaginary wavenumber is from DFT's curvature along a direction that the optimiser's model gave, so its size is a lower limit. Where a molecule has no bound empty level, its LUMO is a state of its box. A d band's centre is taken from 10 eV below the Fermi level to 5 eV above. The dipole is the whole cell's, and is positive where its positive end is on top. Lists of vibrations hold the other atoms still, and so can give a smaller imaginary one. Positions are those of the molecule and the atoms that hold it, with the vacuum along +z."}, "known_errors": ["This method's transition states missed our check against measurements: r²SCAN+rVV10 put 18 of 19, mostly of small molecules on silicon and metals, lower against the gas than experiments do, and was off by 0.38 eV on average (76% of their mean size, or 3.7 decades in a rate at 250 °C), and rev-vdW-DF2 by 0.30 eV (59%). A second check judged r²SCAN+rVV10's mean errors by pass marks that we fixed beforehand. Its measurements are mostly of small molecules, and its desorptions mostly of weakly bound ones, near 200 K. The 55 free-energy barriers to desorption from metals were 22% off, mostly too high, which passes, but is no better than guessing one value for all (rev-vdW-DF2 was 30% off, mostly too low, and misses). Without Au and Ag r²SCAN+rVV10's error is 32%, which would miss. The 31 on bare oxides and graphite were 18% off, which passes (rev-vdW-DF2 was 29% off, and misses). The 20 prefactors of desorption were 1.5 decades off, mostly too high, which only just passes, but is no better than guessing one value for all. The 16 free-energy barriers to a first reaction on metals were 26% off, mostly too low, which misses (rev-vdW-DF2 was 26% off, mostly too low, and misses). The 14 free-energy barriers to a layer's decomposition on metals were 51% off, mostly too high, which misses, and is no better than guessing one value for all (rev-vdW-DF2 was 50% off, and misses). The worst was four times too high, in a perfect layer that left its fragments no free site, and 3 more layers gave no value. The 10 chances that a precursor reacts at a collision were 4.2 decades off, too high in 8, which misses, and is no better than guessing one value for all (rev-vdW-DF2 was 4.0 decades off, too high in 8, and misses). About half of those references are our estimates from the dose that saturates a face, whereas the calculation is for its best site. The 12 chances that H₂ or CH₄ reacts at a collision with a metal were 1.6 decades off, too high in 12, which passes (rev-vdW-DF2 was 1.0 decades off, too high in 10, and passes). The 43 full layers' densities were 27% off, which misses. On metals the outcome was right for 42 of 43 molecules that react on heating, and 18 of 27 that leave whole, which misses. Another 5 of its slowest cases hadn't ended. No rate was checked for a precursor of Mo, Ru or Hf, on a native oxide, or for any precursor on a layer.", "Outside the rates, energies are electronic ones, extrapolated to no smearing, with no zero-point, thermal or entropy terms and no spin–orbit coupling. They hold for this slab and coverage, and the slab's size wasn't varied for this case.", "The layer is one small, perfect patch, and its neighbours' rearranging adds noise to every energy. A molecule beside a gap, a step or an earlier loss may go much sooner. One that has made further bonds to the face or to its neighbours, which this layer leaves out, may go much later.", "These are calculated steps on ideal slabs, and no forecast of whether or where a film grows, even where the methods agree. A rule that we built on such steps called 22 of 50 published cases of selective deposition rightly (44%), where always saying “no selectivity” gets 25."], "doubts": ["Some of these results are doubtful; see the notes after them."], "binding": {"value": {"quantity": "adsorption energy, which is negative where it binds. With its sign turned it's the barrier to desorption, if none lies in the way of adsorption", "eV": {"r²SCAN+rVV10": -0.53, "optB88-vdW": -0.49, "rev-vdW-DF2": -0.45, "RPBE": 0.13}, "agreement": "The slab's 3 methods with dispersion agree on the sign, and span 0.08 eV, or 15% of r²SCAN+rVV10's value. RPBE, without dispersion, has the opposite sign to r²SCAN+rVV10."}, "held_by": "1 bond between its O and the face's Cu and 2 hydrogen bonds between its H and the face's O", "shortest_distances_Å": {"its O to the face's Cu": 2.11, "its H to the face's O": 1.6}, "its_most_stretched_bond": "O–H, by 4%", "states": {"the surface alone": {"bonded_neighbours_Å": {"Cu82": "9 Cu at 2.43 to 2.53", "O135": "C134 1.42, Cu94 2.01, Cu98 2.01, Cu83 2.04"}, "bader_charges_e": {"Cu82": -0.01, "O135": -1.16}, "work_function_eV": 3.2, "d_band_centres_from_the_fermi_level_eV": {"Cu82": -2.74}, "dipole_e_Å": 1.43}, "the free molecule": {"bonded_neighbours_Å": {"O165": "H166 0.96, H167 0.96", "H166": "O165 0.96"}, "bader_charges_e": {"O165": -1.13, "H166": 0.57}, "homo_lumo_gap_eV": {"r²SCAN+rVV10": 7.22}}, "the bound molecule": {"bonded_neighbours_Å": {"Cu82": "O165 2.11, 9 Cu at 2.44 to 2.59", "O135": "C134 1.42, Cu94 2.05, Cu83 2.05", "O165": "H166 1.00, H167 1.00, Cu82 2.11", "H166": "O165 1.00"}, "bader_charges_e": {"Cu82": 0.18, "O135": -1.17, "O165": -1.25, "H166": 0.63, "sum over the atoms from the gas": 0.01}, "work_function_eV": 3.36, "dipole_e_Å": 1.3}}, "vibrations": {"method": "r²SCAN+rVV10, harmonic, with imaginary wavenumbers written as negative", "moving_atoms": "H2O3", "zero_point_energy_less_the_reactants_eV": 0.1, "wavenumbers_per_cm": [3027, 3002, 1616, 1011, 1007, 758, 752, 709, 426, 400, 373, 370, 230, 224, 199]}, "positions_Å": "Cu82 -1.51 5.08 12.11; Cu83 -1.46 2.51 12.22; Cu94 -3.68 3.71 12.18; C134 -3.17 2.15 14.77; O135 -2.64 3.05 13.81; O165 -1.68 5.38 14.19; H166 -2.07 4.46 14.30; H167 -0.69 5.26 14.27"}, "reactions": [{"sort": "the group's replacement by the co-reactant", "equation": "C₂H₅O* + H₂O → EtOH + OH*", "reacting_bonds": {"where_the_path's_search_began": "at a Cu atom bonded to nine Cu, for the second molecule that was tried", "bonds_to_form": ["H166–O111"], "bonds_to_break": ["O165–H166"], "pairs_that_the_search_drew_together": ["O165–Cu88"], "bonds_free_to_break_or_stay": ["O111–Cu87", "O111–Cu91", "O111–Cu92"]}, "outcome": "One saddle was found on the path.", "values": [{"quantity": "barrier, from the bound molecule to the highest saddle", "eV": {"r²SCAN+rVV10": 0.37, "optB88-vdW": 0.31, "rev-vdW-DF2": 0.32, "RPBE": 0.13}, "agreement": "The slab's 3 methods with dispersion span 0.06 eV, or 16% of r²SCAN+rVV10's value."}, {"quantity": "energy of the highest saddle, from the reactants apart", "eV": {"r²SCAN+rVV10": -0.16, "optB88-vdW": -0.18, "rev-vdW-DF2": -0.13, "RPBE": 0.26}, "agreement": "The slab's 3 methods with dispersion agree on the sign, and span 0.05 eV, or 31% of r²SCAN+rVV10's value. RPBE, without dispersion, has the opposite sign to r²SCAN+rVV10."}, {"quantity": "reaction energy with all the products on the surface, from the reactants apart", "eV": {"r²SCAN+rVV10": -0.29, "optB88-vdW": -0.33, "rev-vdW-DF2": -0.27, "RPBE": 0.07}, "agreement": "The slab's 3 methods with dispersion agree on the sign, and span 0.06 eV, or 21% of r²SCAN+rVV10's value. RPBE, without dispersion, has the opposite sign to r²SCAN+rVV10."}, {"quantity": "reaction energy with the by-product in the gas, from the reactants apart", "eV": {"r²SCAN+rVV10": 0.48, "optB88-vdW": 0.47, "rev-vdW-DF2": 0.4, "RPBE": -0.2}, "agreement": "The slab's 3 methods with dispersion agree on the sign, and span 0.08 eV, or 17% of r²SCAN+rVV10's value. RPBE, without dispersion, has the opposite sign to r²SCAN+rVV10."}, {"quantity": "desorption energy of the by-product, which includes the surface's relaxation afterwards, with no barrier searched for", "eV": {"r²SCAN+rVV10": 0.78, "optB88-vdW": 0.8, "rev-vdW-DF2": 0.67, "RPBE": -0.27}, "agreement": "The slab's 3 methods with dispersion agree on the sign, and span 0.13 eV, or 17% of r²SCAN+rVV10's value. RPBE, without dispersion, has the opposite sign to r²SCAN+rVV10."}], "states": [{"state": "the path's start", "is": "a minimum", "energy_eV": -0.36, "lengths_Å": {"H166–O111": 1.48, "O165–H166": 1.03, "O165–Cu88": 2.16, "O111–Cu87": 2.06, "O111–Cu91": 2.76, "O111–Cu92": 2.08}}, {"state": "the saddle", "is": "a saddle", "energy_eV": -0.16, "lengths_Å": {"H166–O111": 1.09, "O165–H166": 1.34, "O165–Cu88": 1.98, "O111–Cu87": 2.77, "O111–Cu91": 3.02, "O111–Cu92": 2.03}, "angles_deg": {"O165–H166–O111": 162, "Cu87–O111–H166": 84, "Cu91–O111–H166": 134, "Cu92–O111–H166": 106}, "imaginary_wavenumber_per_cm": 70, "bonded_neighbours_Å": {"Cu87": "9 Cu at 2.45 to 2.57", "Cu88": "O165 1.98, 9 Cu at 2.45 to 2.57", "Cu91": "9 Cu at 2.43 to 2.53", "Cu92": "O111 2.03, 9 Cu at 2.46 to 2.57", "O111": "H166 1.09, C110 1.42, Cu92 2.03", "O165": "H167 0.96, Cu88 1.98", "H166": "O111 1.09"}, "bader_charges_e": {"Cu87": 0.04, "Cu88": 0.22, "Cu91": -0.01, "Cu92": 0.2, "O111": -1.21, "O165": -1.18, "H166": 0.65}, "work_function_eV": 3.31, "dipole_e_Å": 1.35}, {"state": "the path's end", "is": "a minimum", "energy_eV": -0.29, "lengths_Å": {"H166–O111": 1.05, "O165–H166": 1.43, "O165–Cu88": 1.96, "O111–Cu87": 3.45, "O111–Cu91": 3.47, "O111–Cu92": 2.07}, "bonded_neighbours_Å": {"Cu87": "9 Cu at 2.44 to 2.55", "Cu88": "O165 1.96, 9 Cu at 2.45 to 2.57", "Cu91": "9 Cu at 2.44 to 2.51", "Cu92": "O111 2.07, 9 Cu at 2.45 to 2.59", "O111": "H166 1.05, C110 1.43, Cu92 2.07", "O165": "H167 0.96, Cu88 1.96", "H166": "O111 1.05"}, "bader_charges_e": {"Cu87": -0.01, "Cu88": 0.23, "Cu91": -0.03, "Cu92": 0.19, "O111": -1.19, "O165": -1.18, "H166": 0.64}, "work_function_eV": 3.34, "dipole_e_Å": 1.32}, {"state": "the surface after the step", "is": "a minimum", "lengths_Å": {"O165–Cu88": 1.98}, "bonded_neighbours_Å": {"Cu87": "9 Cu at 2.44 to 2.55", "Cu88": "O165 1.98, 9 Cu at 2.44 to 2.57", "Cu91": "9 Cu at 2.44 to 2.51", "Cu92": "O165 2.00, 9 Cu at 2.45 to 2.61", "O165": "H167 0.96, Cu88 1.98, Cu92 2.00"}, "bader_charges_e": {"Cu87": 0.0, "Cu88": 0.21, "Cu91": -0.05, "Cu92": 0.21, "O165": -1.16}, "work_function_eV": 3.33, "dipole_e_Å": 1.33, "other_bonds_since_the_reactants": "Cu92–O165 formed"}, {"state": "the leaving gas", "is": "a molecule of C₂H₆O", "lengths_Å": {"H166–O111": 0.96}, "bonded_neighbours_Å": {"O111": "H166 0.96, C110 1.43", "H166": "O111 0.96"}, "bader_charges_e": {"O111": -1.11, "H166": 0.56}, "homo_lumo_gap_eV": {"r²SCAN+rVV10": 6.35}}], "vibrations_at_its_top": {"method": "r²SCAN+rVV10, harmonic, with imaginary wavenumbers written as negative", "moving_atoms": "C2H7O2", "zero_point_energy_less_the_reactants_eV": 0.02, "wavenumbers_per_cm": [3780, 3101, 3088, 3017, 3012, 2963, 1804, 1500, 1479, 1469, 1407, 1380, 1316, 1284, 1165, 1160, 1108, 1055, 887, 795, 660, 484, 474, 407, 307, 279, 182, 125, 110, 80, 73, 56, -74]}, "positions_Å": {"the saddle": "Cu87 2.89 2.46 12.08; Cu88 5.08 3.78 12.24; Cu91 2.88 -0.02 12.08; Cu92 5.07 1.21 12.23; C109 5.26 0.70 16.29; C110 4.17 0.66 15.24; O111 4.47 1.50 14.15; H112 5.37 1.71 16.69; H113 6.21 0.40 15.85; H114 5.02 0.02 17.12; H115 4.04 -0.35 14.84; H116 3.20 0.96 15.68; O165 4.92 3.86 14.21; H166 4.62 2.56 14.36; H167 4.19 4.44 14.45", "the surface after the step": "Cu87 2.87 2.47 12.05; Cu88 5.06 3.76 12.22; Cu91 2.88 0.00 12.11; Cu92 5.06 1.23 12.24; O165 5.09 2.52 13.77; H167 4.29 2.50 14.30"}}], "rates": {"about": "Rates are by transition-state theory, from each named method's energies on r²SCAN+rVV10's structures, with a value for each temperature. The spread is the range of the methods' logarithms. rev-vdW-DF2 and optB88-vdW are close kin, so their agreement shows little. Gases are ideal, with their translation, rigid rotation, symmetry number and spin. Calculated vibrations are r²SCAN+rVV10's harmonic ones, of the whole molecule and of the surface's light atoms that it engages. A small imaginary one counts as real, and any under 50 cm⁻¹ is raised to that. Every site is taken to cover 0.2 nm², to match the calculated one, to ignore its neighbours and to trap each molecule that strikes it while it's empty. Desorption follows from that by detailed balance. “At once” marks a constant over kT/h, about 10¹³ s⁻¹, where this theory fails and no spread is given. A reaction's rate is how fast an unreacted site is converted for good, if that were its only reaction. A layer's group that leaves as a molecule counts as lost only once it's in the gas. The rate includes the wait for a molecule, so it can't exceed the collisions, and methods that all reach that limit may still differ on the barrier. Tunnelling, other conformers and a weakly bound molecule's free gliding are left out, so the spread isn't the whole error. These are single steps on an ideal face, and not rates of growth.", "celsius": [150, 250, 350, 450], "gas_pressure_Pa": 10, "log10_collisions_with_a_site_per_second": [4.8, 4.7, 4.7, 4.7], "the_whole_molecule": {"vibrations": "calculated", "entropy_of_adsorption_J_per_mol_K_at_250_C_and_1_bar": -161, "desorption": {"log10_prefactor_per_second_at_250_C": 16.9, "arrhenius_activation_energy_eV_at_250_C": {"r²SCAN+rVV10": 0.45, "optB88-vdW": 0.41}, "log10_rate_constant_per_second": {"r²SCAN+rVV10": [11.5, 12.5, "at once", "at once"], "rev-vdW-DF2": [12.5, "at once", "at once", "at once"], "optB88-vdW": [12.0, 13.0, "at once", "at once"], "spread": [1.0, null, null, null]}}, "log10_share_of_sites_taken_if_it_did_not_react": {"r²SCAN+rVV10": [-6.7, -7.8, -8.5, -9.1], "rev-vdW-DF2": [-7.7, -8.6, -9.2, -9.6], "optB88-vdW": [-7.2, -8.2, -8.9, -9.4], "spread": [1.0, 0.8, 0.7, 0.5]}}, "reactions": [{"equation": "C₂H₅O* + H₂O → EtOH + OH*", "vibrations": "calculated", "over_its_transition_state_from_the_bound_molecule": {"log10_prefactor_per_second_at_250_C": 13.7, "arrhenius_activation_energy_eV_at_250_C": {"r²SCAN+rVV10": 0.32, "rev-vdW-DF2": 0.27, "optB88-vdW": 0.26}, "log10_rate_constant_per_second": {"r²SCAN+rVV10": [9.8, 10.5, 11.1, 11.4], "rev-vdW-DF2": [10.4, 11.0, 11.5, 11.8], "optB88-vdW": [10.6, 11.2, 11.6, 11.9], "spread": [0.8, 0.7, 0.5, 0.5]}}, "log10_reverse_rate_constant_per_second": {"r²SCAN+rVV10": [11.2, 11.5, 11.6, 11.8], "rev-vdW-DF2": [11.1, 11.4, 11.6, 11.7], "optB88-vdW": [11.0, 11.3, 11.5, 11.7], "spread": [0.2, 0.2, 0.1, 0.1]}, "desorption_of_its_by_product": {"log10_prefactor_per_second_at_250_C": 17.1, "arrhenius_activation_energy_eV_at_250_C": {"r²SCAN+rVV10": 0.72, "rev-vdW-DF2": 0.62, "optB88-vdW": 0.74}, "log10_rate_constant_per_second": {"r²SCAN+rVV10": [8.4, 10.1, 11.2, 12.0], "rev-vdW-DF2": [9.7, 11.1, 12.1, 12.7], "optB88-vdW": [8.2, 9.9, 11.0, 11.8], "spread": [1.5, 1.2, 1.1, 0.9]}}, "log10_chance_that_a_colliding_molecule_reacts_before_it_leaves": {"r²SCAN+rVV10": [-4.5, -3.4, -2.7, -2.5], "rev-vdW-DF2": [-3.5, -2.7, -2.6, -2.6], "optB88-vdW": [-4.3, -3.2, -2.6, -2.4], "spread": [1.0, 0.7, 0.1, 0.2]}, "log10_rate_per_site_per_second": {"r²SCAN+rVV10": [0.3, 1.4, 1.9, 2.2], "rev-vdW-DF2": [1.3, 2.0, 2.1, 2.1], "optB88-vdW": [0.5, 1.5, 2.1, 2.3], "spread": [1.0, 0.6, 0.2, 0.2]}}]}, "notes_on_the_results": {"doubts": ["The face has rearranged under the bound molecule, in that 2 of its Cu–O bonds parted. The binding includes that, and no barrier to it was searched for."]}, "run_times": ["r²SCAN+rVV10 relaxation, with the learned potential PET-MAD choosing the steps, 6 runs (158 to 167 atoms): 240 to 1,145 s each on 16 vCPUs (AMD EPYC, Intel Xeon).", "r²SCAN+rVV10 single point, with a search for lower electronic states, 9 runs (158 to 167 atoms): 1,301 to 3,353 s each on 16 vCPUs (AMD EPYC, Intel Xeon).", "r²SCAN+rVV10 relaxation of a molecule in the DFT code, with the learned potential PET-MAD choosing the steps, 2 runs (3 to 9 atoms): 14 to 49 s each on 8 vCPUs (AMD EPYC, Intel Xeon).", "r²SCAN+rVV10 single point of a molecule in the DFT code, with a search for lower electronic states, 2 runs (3 to 9 atoms): 15 to 62 s each on 8 vCPUs (AMD EPYC, Intel Xeon).", "search for the step's paths with the learned potential PET-MAD and D3(BJ) (167 atoms): 7,418 s on 32 vCPUs (AMD EPYC).", "r²SCAN+rVV10 search for saddles and their ends in the DFT code, with the learned potential PET-MAD choosing the steps (167 atoms): 3,653 s on 16 vCPUs (AMD EPYC).", "anneals by molecular dynamics, and relaxations with a learned potential, and not DFT (158 atoms): 77 s on one shared H100.", "rev-vdW-DF2 single point of a molecule in the DFT code, with a search for lower electronic states, 2 runs (3 to 9 atoms): 9 to 43 s each on 8 vCPUs (AMD EPYC, Intel Xeon).", "optB88-vdW single point of a molecule in the DFT code, with a search for lower electronic states, 2 runs (3 to 9 atoms): 16 to 50 s each on 8 vCPUs (AMD EPYC, Intel Xeon).", "RPBE single point of a molecule in the DFT code, with a search for lower electronic states, 2 runs (3 to 9 atoms): 6 to 24 s each on 8 vCPUs (AMD EPYC, Intel Xeon).", "rev-vdW-DF2 single point, with a search for lower electronic states (164 atoms): 839 s on 16 vCPUs (AMD EPYC).", "optB88-vdW single point, with a search for lower electronic states (164 atoms): 822 s on 16 vCPUs (AMD EPYC).", "RPBE single point, with a search for lower electronic states (164 atoms): 693 s on 16 vCPUs (AMD EPYC).", "rev-vdW-DF2 single points on 4 structures in the DFT code, with a search for lower electronic states (167 atoms): 2,689 s on 16 vCPUs (Intel Xeon).", "optB88-vdW single points on 4 structures in the DFT code, with a search for lower electronic states (167 atoms): 3,256 s on 16 vCPUs (AMD EPYC).", "RPBE single points on 4 structures in the DFT code, with a search for lower electronic states (167 atoms): 2,704 s on 16 vCPUs (AMD EPYC).", "r²SCAN+rVV10 force constants by finite differences in the DFT code, 6 runs (158 to 167 atoms): 539 to 3,730 s each on 16 vCPUs (AMD EPYC).", "r²SCAN+rVV10 force constants by finite differences in the DFT code, 2 runs (3 to 9 atoms): 57 to 394 s each on 8 vCPUs (AMD EPYC, Intel Xeon)."]}